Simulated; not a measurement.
{"formula": "Cs2C3HO3N3·2H2O", "space_group": "Imm2", "property": "effective masses", "method": {"name": "r²SCAN without spin–orbit coupling or phonons, as the bare bands' conductivity masses, averaged over each edge's carriers at 300 K", "program": "The DFT code and BoltzTraP2 26.3.1", "known_error": "We have no test on bands as narrow as its holes', whose masses depend strongly on the functional, and whose real carriers often hop as small polarons, while in our tests the electrons' masses of 12 semiconductors were 8% off HSE06's."}, "notes": ["A carrier's mass is the harmonic mean over directions.", "The distance to the next band is the least at one k-point, among the states within 0.1 eV of the edge.", "Values are capped at 50 mₑ. A heavier mass is only rough, and the interpolation's noise can make it far too light.", "Coordinates of k are in the reciprocal axes of the conventional cell.", "The remaining notes are on the crystal's structure and ground state.", "The gap in r²SCAN is typically 20 to 30% too narrow, by our tests."], "caution": "Some of these results are doubtful; see the notes after them.", "structure": {"cell": {"a": 4.054, "b": 17.995, "c": 6.668}, "sites": [["Cs", "4d", 0, 0.3537, 0], ["C", "2a", 0, 0, 0.2811], ["C", "4d", 0, 0.0669, 0.9854], ["O", "2a", 0, 0, 0.4706], ["O", "4d", 0, 0.1258, 0.8815], ["O", "4d", 0, 0.2836, 0.531], ["N", "2a", 0, 0, 0.885], ["N", "4d", 0, 0.0671, 0.185], ["H", "2a", 0, 0, 0.7316], ["H", "8e", 0.189, 0.3138, 0.4902]], "relaxed_in": "r²SCAN", "starting_structure": "a calculated one from the Open Quantum Materials Database"}, "values": {"electron_mass_mₑ": 1.9, "electron_masses_by_direction_mₑ": {"along c": 0.87, "along a": 2.2, "along b": "over 50"}, "electron_density_of_states_mass_mₑ": 3.5, "effective_density_of_conduction_states_at_300_K_per_cm3": 1.6e+20, "conduction_bottom_at": "zone-boundary point k = (0.5, 0, 0.5)", "distance_to_the_next_conduction_band_eV": 0.45, "hole_mass_mₑ": 11, "hole_masses_by_direction_mₑ": {"along c": 4.9, "along a": 18, "along b": "over 50"}, "hole_density_of_states_mass_mₑ": 16, "effective_density_of_valence_states_at_300_K_per_cm3": 1.6e+21, "valence_top_at": "near k = (0, 0, 0.5)", "distance_to_the_next_valence_band_eV": 0.0}, "ground_state": {"method": "r²SCAN", "program": "dft", "energy_above_hull_meV_per_atom": 3, "magnetic_order": "none"}, "notes_on_the_results": {"notes": ["Electrons, whose edge lies at the zone-boundary point k = (0.5, 0, 0.5): 0.87 mₑ along c, 2.23 along a and 50000 along b, with a harmonic mean of 1.88. Their density-of-states mass, with all bands and valleys, is 3.48 mₑ. At the edge's own wavevector, the next band lies 0.59 eV higher. Among the states within 0.1 eV of the edge, that vertical distance falls to about 0.45 eV.", "Holes, whose edge lies at a point near k = (0, 0, 0.5): 4.90 mₑ along c, 18.1 along a and 180 along b, with a harmonic mean of 11.3. Their density-of-states mass, with all bands and valleys, is 16.1 mₑ. At the edge's own wavevector, the next band lies 0.01 eV lower. Among the states within 0.1 eV of the edge, that vertical distance falls to zero.", "HSE06 puts the valence top at zone-boundary point k = (0, 0.5, 0.5), so the holes' masses may differ from these."]}, "run_times": {"this_property": ["r²SCAN single point with band energies, 5 runs (18 atoms, 40 k-points): from 10 s (bands at 48 k-points) to 26 s (bands at 320 k-points) on 16 vCPUs, summing to 1.7 min.", "r²SCAN single point with band energies (18 atoms, 40 k-points, bands at 2 k-points): 9 s on 4 vCPUs (AMD EPYC).", "BoltzTraP2, band interpolation and Boltzmann transport (18 atoms, 6 bands, 492 irreducible k-points): 6 s on 4 vCPUs (Intel Xeon).", "Together these used 28 vCPU-minutes."]}}